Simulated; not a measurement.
{"formula": "CsO3", "space_group": "P2_1/c", "property": "magnetic ordering temperature, exchange couplings and magnons", "method": {"name": "r²SCAN linear response, with a classical Monte Carlo", "program": "The DFT code and UppASD 6.0.2", "known_error": "Our tests had too few crystals with such spins to give its error."}, "notes": ["These values belong to the calculated collinear order, which may well not be the real one, and another order would have others.", "The spins are turned slightly, with all the electrons free to relax, and the energy is mapped on E = −Σ J e·e over pairs of unit vectors, so a positive J favours parallel spins.", "The response is on a k-mesh of 80 points, with 172 empty bands and a smearing of 0.05 eV.", "The Curie–Weiss temperature is much rougher than an ordering temperature, and can have the wrong sign where couplings compete.", "An element's sites are numbered as they come in the structure.", "The remaining notes are on the crystal's structure and ground state.", "r²SCAN can choose the wrong magnetic order, or give one to a crystal that really has none."], "caution": "Some of these results are doubtful; see the notes after them.", "values": {"neel_temperature_K": null}, "structure": {"cell": {"a": 6.687, "b": 6.301, "c": 9.037, "beta": 120.76}, "sites": [["Cs", "4e", 0.2394, 0.2422, 0.087], ["O", "4e", 0.0884, 0.5711, 0.7892], ["O", "4e", 0.258, 0.7158, 0.8713], ["O", "4e", 0.3198, 0.7458, 0.0372]], "relaxed_in": "r²SCAN", "starting_structure": "a calculated one from the Materials Project"}, "ground_state": {"method": "r²SCAN", "program": "dft", "energy_above_hull_meV_per_atom": 52, "magnetic_order": "antiferromagnetic", "kind_of_order_is_decided_in_this_method": false}, "notes_on_the_results": {"notes": ["None of the figures below is given as a value, since its spins lie on molecules or small clusters, whose atoms turn together, and the model takes each atom for a spin of its own.", "In this calculation it is an insulator. Its spins are O1 0.26, O2 0.48 and O3 0.25 μB, with what they induce around them.", "The chief couplings in meV, each with the first atom's number of such neighbours and how their spins lie: O1–O2 +94.6 (1 at 1.34 Å, parallel), −0.11 (1 at 3.01 Å, opposed); O2–O3 +91.7 (1 at 1.35 Å, parallel), −0.08 (1 at 3.26 Å, opposed); O1–O3 +32.4 (1 at 2.25 Å, parallel); O1–O1 +0.17 (2 at 3.31 Å, opposed); O2–O2 −0.02 (4 at 6.68 Å, half opposed).", "All of one atom's couplings add up to: O1 +126, O2 +187, O3 +124 meV. In such a sum each counts as positive where it favours this order. The model fades them out between 7 and 14 Å, and each sum is of the faded ones, though the chief couplings are given whole. In the model, parallel spins lie 0.26 meV per spin above this order, with the structure held.", "In the model this order is stable against every small turn, so no spiral, canting or other order lies lower.", "In a classical Monte Carlo (UppASD) it is disordered even at a twenty-fifth of the 577 K of mean field, so no ordering temperature or magnons are given. Its couplings of over a twentieth of the strongest join the spins only into small groups. The Curie–Weiss temperature is +529 K.", "With the same couplings, quantum spins that all had one S would have mean-field and Curie–Weiss temperatures (S + 1)/S times as large as these classical ones. But the model's moments differ in size, and if the real spins do too, no such factor holds.", "The remaining notes are on the crystal's structure and ground state.", "The magnetic order is undecided, since the lowest states are too close to rank with confidence.", "The gap depends on the order: in r²SCAN and on the same k-points, another state, with a net moment of 0.5 μB per formula unit, has a gap that is 0.08 eV narrower.", "Where a spin is spread over several atoms, as here, the gap in r²SCAN was typically about half of HSE06's in our tests."]}, "run_times": {"this_property": ["r²SCAN single point (16 atoms, 48 k-points, spin-polarised, light settings): 9 s on 16 vCPUs (AMD EPYC).", "r²SCAN single point with exchange couplings (16 atoms, 80 k-points, spin-polarised): 9.9 min on 16 vCPUs (AMD EPYC).", "UppASD, classical Heisenberg Monte Carlo temperature scan with the model's ground state and spin waves (12 spins and 2,534 couplings per cell, supercells of some thousands of spins): 6 s on 16 vCPUs (AMD EPYC).", "Together these used 2.7 vCPU-hours."]}}